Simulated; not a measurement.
{"formula": "Sr3Pt5In6", "space_group": "Pmmn", "property": "Bader charges", "method": {"name": "r²SCAN, with Bader's analysis of the density", "program": "our DFT code", "known_error": "In our tests on over 100 crystals, our DFT code's and VASP's mean charges of an element differed by 0.01 e in the median, and by about 0.3 e at most, in perchlorates, where our DFT code's match a calculation with all the electrons."}, "notes": ["Sites are numbered by element in the order of the structure's list, and are given only where an element's atoms differ by 0.05 e or more.", "A Bader charge is not an oxidation state: in a salt it's usually smaller, and in an alloy it also counts how the atoms share the space.", "Our own script averages the atoms' charges, and gives any maximum of the density on a bond between two like atoms of a non-metal or metalloid to those atoms.", "Electrons between the atoms, as in an electride, count as an atom's unless the density has a maximum there.", "The values leave out spin–orbit coupling."], "values": {"mean_charges_e": {"Sr": 1.38, "Pt": -1.31, "In": 0.4}, "charges_of_unlike_sites_e": {"Sr1": 1.44, "Sr2": 1.36, "Pt1": -1.11, "Pt2": -1.23, "Pt3": -1.49, "In1": 0.47, "In2": 0.44, "In3": 0.4, "In4": 0.34}, "mean_basin_volumes_Å3": {"Sr": 18.2, "Pt": 27.4, "In": 20.6}}, "structure": {"origin_choice": 2, "cell": {"a": 4.536, "b": 13.822, "c": 10.048}, "sites": [["Sr", "2a", 0.25, 0.25, 0.2279], ["Sr", "4e", 0.25, 0.5519, 0.2516], ["Pt", "2a", 0.25, 0.25, 0.7065], ["Pt", "4e", 0.25, 0.1358, 0.9526], ["Pt", "4e", 0.25, 0.5916, 0.6354], ["In", "2b", 0.25, 0.75, 0.0935], ["In", "2b", 0.25, 0.75, 0.4641], ["In", "4e", 0.25, 0.0961, 0.5168], ["In", "4e", 0.25, 0.5682, 0.9128]], "relaxed_in": "r²SCAN", "starting_structure": "a calculated one from the Alexandria database"}, "ground_state": {"method": "r²SCAN", "program": "our DFT code", "energy_above_hull_meV_per_atom": 28, "magnetic_order": "none"}, "run_times": {"this_property": ["Our DFT code, r²SCAN single point with Bader charges (28 atoms, 144 k-points): 73 s on 16 vCPUs (Intel Xeon)."]}}